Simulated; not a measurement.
{"material": "amorphous SiO₂/largely crystalline HfO₂ with an oxide layer of 75% Al and 25% Ca", "family": "dipole layers between amorphous silica and largely crystalline hafnia", "design": {"dopant": "Ca", "codopant": "Al", "share": 75}, "added_cations_1e14_per_cm2": {"Al": 5.44, "Ca": 1.81}, "method": "Learned potentials made this structure. NEP89 quenched the two films, and PET-MAD relaxed them, and then, with every mass set to 25 u, melted the middle of the stack at 5000 K, held it at 3200 K for 4.5 ps, cooled it to 1400 K in 9 ps and then to 100 K, and relaxed it. r²SCAN at 500 eV (PAW, Γ point, dipole correction) then relaxed it for up to 12 steps, towards 0.12 eV/Å. Atoms tagged 0 stayed where the potentials put them, and those tagged 2 moved as one body. The undoped stacks' and crystalline oxides' values were calculated beforehand in the DFT code, with the same PAW files. A threshold shift is the vacuum step of a blank, which is the same stack with a layer of HfO₂, less this stack's.", "check_against_measurements": "This method missed its check: for six elements, differences between mean shifts were 0.32 V off, where 0.25 was allowed and predicting no change gives 0.44. That supports a large change's direction, and not its size. The other quantities are unchecked. Measured with Al alone, in other stacks: +40 mV for each 10¹⁴/cm² (Suarez-Segovia et al., IEEE Electron Device Letters), and +0.12 V for 0.56 nm of its oxide (Zheng et al., IEEE Transactions on Electron Devices, 2022). No measured shift was compared for Ca.", "limits": "There is no silicon channel, gate metal or fixed charge, and the layer was put at the interface by hand. The potentials have no explicit long-range electrostatics. PET-MAD's energies favour large dipoles more than r²SCAN's do, so it probably exaggerates differences between layers. The slab's free faces can set its gap. The melt's height is fixed by an assumed volume for each oxide, which the added thickness mostly repeats.", "note": "This is one small glass. Its step scatters from glass to glass by 0.6 to 1.2 V, depending on the layer, so only the mean of many is a prediction. A state's shares are as the DFT code divides it among the atoms, and another division would give other shares.", "zero_of_the_shifts": "The blank only adds HfO₂ to HfO₂, which should shift nothing, yet its vacuum step lies 0.26 ± 0.05 V from that of the stack with no layer, for an unknown cause. So the zero of these shifts is unsure by about that much, and those from the blank were mostly more negative than the measured ones. This layer's mean shift is negative from the blank and positive from the stack with no layer, so the calculation doesn't show which way it moves a threshold.", "threshold_shift_of_all_cells_V": {"mean": -0.211, "standard_error": 0.076, "cells": 126, "mean_from_the_stack_with_no_layer": 0.06}, "r2SCAN": {"vacuum_step_hafnia_less_silica_eV": -1.115, "slab_gap_eV": 4.089, "highest_filled_state_shares": {"O": 0.94, "Si": 0.0, "Hf": 0.05, "Ca": 0.0, "Al": 0.0}, "lowest_empty_state_shares": {"O": 0.41, "Si": 0.0, "Hf": 0.59, "Ca": 0.0, "Al": 0.0}, "threshold_shift_V": -0.529, "largest_force_left_eV_per_angstrom": 0.189, "dopants": {"Al": {"effective_coordination_number": 4.08, "oxygen_bond_angstrom": 1.79, "share_of_its_oxygens_on_Si": 0.3, "share_of_its_oxygens_on_Hf": 0.7}, "Ca": {"effective_coordination_number": 3.78, "oxygen_bond_angstrom": 2.35, "share_of_its_oxygens_on_Si": 0.22, "share_of_its_oxygens_on_Hf": 0.78}}, "Si_O_Si_bridges": 44, "oxygens_on_one_Si": 8, "O_O_bonds": 0}, "structure_from_the_learned_potentials": {"cell_angstrom": [10.5, 10.5, 28.0], "elements": "O Si Si O O Si Si O O Si O O Si O O O O O Si O O O O O O O O O Si O O Si O O O Si Si O O O Si O O O Si O O Si O O Si Si Si O Si O O O O Si O O Si Si Si O Si Si O O O O O O Hf O Hf Hf O O O O Hf Hf O Hf O O O O O O Hf Hf O O Hf Hf O O Hf O O Hf Hf O O O O Hf Hf O O Hf O O Hf O O O O O Hf O O Hf O Hf O Hf O O O O Hf O O O Hf O O O O Hf O Ca Al Al O O O Al Al O O O O O O Al Ca O Al", "tags": "0111010000010110100011110101010100000000111101111010001110010101110110011122112221212211122212112211221222211112112111221212121112222212112211211111111111111111111", "positions_angstrom": [[0.079, 10.281, 7.495], [7.354, 2.951, 11.506], [6.968, 5.692, 10.598], [1.155, 3.58, 9.665], [1.404, 2.57, 7.291], [6.488, 3.304, 8.888], [5.028, 10.358, 6.859], [2.867, 2.865, 5.181], [10.083, 4.404, 7.514], [9.795, 4.608, 5.903], [2.537, 8.238, 8.263], [7.52, 2.563, 9.91], [1.362, 2.436, 5.669], [9.541, 9.085, 14.316], [4.552, 0.476, 10.789], [9.0, 10.304, 5.336], [7.849, 6.986, 10.168], [5.268, 10.115, 8.438], [1.043, 3.939, 8.091], [8.203, 4.44, 5.552], [8.67, 9.105, 8.888], [5.628, 6.246, 11.309], [2.451, 0.828, 14.906], [0.877, 9.159, 9.963], [4.459, 1.349, 6.555], [8.418, 6.823, 12.944], [0.972, 0.906, 5.279], [4.53, 8.3, 10.062], [0.024, 10.211, 5.857], [1.801, 4.932, 11.878], [4.045, 9.175, 6.326], [4.614, 2.111, 10.811], [6.815, 3.069, 7.335], [0.403, 8.743, 5.336], [2.076, 5.134, 7.696], [9.358, 0.05, 8.547], [3.682, 5.298, 7.918], [0.218, 3.483, 5.142], [10.279, 6.094, 5.453], [7.656, 1.917, 5.216], [4.286, 6.807, 10.621], [5.765, 2.615, 11.858], [8.415, 2.252, 12.427], [3.174, 2.725, 11.322], [0.621, 7.326, 6.076], [3.863, 5.674, 9.504], [7.647, 4.572, 11.542], [5.245, 9.732, 9.994], [6.735, 9.471, 10.61], [2.228, 7.192, 5.866], [6.682, 0.676, 15.784], [4.264, 2.882, 6.027], [7.805, 0.562, 6.081], [8.265, 0.832, 7.626], [0.004, 10.029, 11.027], [5.035, 2.675, 9.351], [6.568, 4.904, 9.21], [6.435, 10.212, 6.077], [4.238, 3.925, 7.284], [1.616, 6.524, 11.612], [4.31, 6.599, 7.164], [1.092, 6.671, 10.059], [3.308, 7.849, 6.874], [1.683, 3.467, 11.191], [1.117, 7.88, 8.96], [9.84, 0.643, 9.997], [7.058, 3.302, 5.764], [8.028, 8.573, 10.265], [3.149, 7.041, 11.742], [5.545, 3.432, 5.147], [0.199, 7.421, 7.661], [9.595, 4.392, 14.176], [9.777, 7.035, 19.107], [1.649, 7.674, 18.307], [4.183, 3.671, 21.332], [0.301, 3.674, 22.806], [6.857, 8.939, 18.904], [0.029, 9.079, 18.335], [5.598, 5.426, 20.849], [3.068, 5.421, 21.044], [2.743, 0.17, 22.854], [8.458, 4.261, 16.662], [6.846, 1.92, 22.432], [5.144, 5.612, 18.675], [8.32, 5.421, 21.044], [6.847, 8.919, 22.432], [1.695, 3.766, 18.648], [4.189, 0.151, 19.318], [5.332, 8.765, 17.865], [7.992, 7.169, 22.856], [5.552, 3.674, 22.804], [5.596, 1.924, 20.847], [1.051, 5.726, 18.814], [1.598, 8.918, 22.434], [6.759, 4.826, 14.356], [9.408, 3.458, 19.282], [1.597, 5.42, 22.434], [4.184, 7.171, 21.333], [6.999, 6.861, 19.022], [5.204, 0.769, 16.672], [1.597, 1.92, 22.432], [0.301, 0.174, 22.805], [3.177, 5.559, 17.593], [9.434, 3.671, 21.332], [9.433, 7.172, 21.332], [0.301, 7.175, 22.808], [0.346, 1.925, 20.848], [0.72, 2.708, 12.199], [9.629, 0.289, 19.189], [8.32, 6.174, 17.555], [3.396, 8.96, 18.559], [3.07, 8.92, 21.044], [6.464, 1.978, 14.855], [10.321, 3.683, 16.036], [7.993, 0.17, 22.855], [4.448, 3.695, 19.164], [6.414, 3.751, 15.902], [8.367, 6.885, 15.64], [2.742, 7.168, 22.857], [3.069, 1.922, 21.043], [10.399, 2.064, 17.308], [8.319, 8.921, 21.044], [0.52, 0.117, 14.641], [2.743, 3.67, 22.858], [8.451, 8.635, 17.498], [9.433, 0.172, 21.331], [2.99, 1.843, 17.582], [5.181, 1.786, 18.616], [6.894, 0.515, 19.012], [4.182, 0.172, 21.331], [5.551, 0.175, 22.805], [0.348, 5.425, 20.85], [8.319, 1.922, 21.042], [5.55, 7.174, 22.807], [8.408, 1.879, 18.379], [0.348, 8.924, 20.848], [1.651, 10.309, 18.783], [0.107, 5.589, 17.082], [6.848, 5.42, 22.434], [5.598, 8.924, 20.849], [4.089, 7.18, 19.336], [6.686, 2.904, 17.96], [7.993, 3.67, 22.856], [1.108, 1.789, 18.829], [10.245, 1.923, 14.643], [3.18, 2.943, 14.226], [8.24, 5.683, 14.198], [8.333, 8.712, 15.638], [0.57, 10.363, 12.478], [9.207, 8.957, 11.406], [3.119, 9.261, 16.606], [9.806, 2.89, 13.207], [9.63, 7.987, 12.936], [4.408, 3.574, 16.079], [6.92, 9.678, 15.235], [6.29, 5.528, 17.094], [0.328, 9.605, 16.423], [8.048, 1.006, 16.614], [1.808, 3.882, 15.752], [3.417, 0.496, 16.359], [2.238, 7.082, 16.165], [0.731, 7.296, 12.697], [2.966, 3.766, 17.192]]}, "structure_after_r2SCAN": {"cell_angstrom": [10.5, 10.5, 28.0], "elements": "O Si Si O O Si Si O O Si O O Si O O O O O Si O O O O O O O O O Si O O Si O O O Si Si O O O Si O O O Si O O Si O O Si Si Si O Si O O O O Si O O Si Si Si O Si Si O O O O O O Hf O Hf Hf O O O O Hf Hf O Hf O O O O O O Hf Hf O O Hf Hf O O Hf O O Hf Hf O O O O Hf Hf O O Hf O O Hf O O O O O Hf O O Hf O Hf O Hf O O O O Hf O O O Hf O O O O Hf O Ca Al Al O O O Al Al O O O O O O Al Ca O Al", "tags": "0111010000010110100011110101010100000000111101111010001110010101110110011122112221212211122212112211221222211112112111221212121112222212112211211111111111111111111", "positions_angstrom": [[0.079, 10.281, 7.495], [7.333, 2.773, 11.397], [6.981, 5.587, 10.583], [1.118, 3.513, 9.64], [1.404, 2.57, 7.291], [6.423, 3.224, 8.861], [5.028, 10.358, 6.859], [2.867, 2.865, 5.181], [10.083, 4.404, 7.514], [9.795, 4.608, 5.903], [2.537, 8.238, 8.263], [7.459, 2.41, 9.799], [1.362, 2.436, 5.669], [9.295, 8.63, 14.156], [4.508, 0.341, 10.78], [9.0, 10.304, 5.336], [7.788, 6.877, 9.992], [5.268, 10.115, 8.438], [1.043, 3.939, 8.091], [8.203, 4.44, 5.552], [8.652, 9.079, 8.798], [5.654, 6.153, 11.327], [2.153, 0.055, 14.695], [0.871, 9.084, 9.967], [4.459, 1.349, 6.555], [8.389, 6.382, 12.672], [0.972, 0.906, 5.279], [4.536, 8.191, 10.028], [0.024, 10.211, 5.857], [1.784, 4.781, 11.822], [4.045, 9.175, 6.326], [4.612, 1.971, 10.724], [6.815, 3.069, 7.335], [0.403, 8.743, 5.336], [2.076, 5.134, 7.696], [9.358, 0.05, 8.547], [3.682, 5.298, 7.918], [0.218, 3.483, 5.142], [10.279, 6.094, 5.453], [7.656, 1.917, 5.216], [4.315, 6.712, 10.631], [5.754, 2.467, 11.762], [8.423, 1.974, 12.179], [3.186, 2.595, 11.229], [0.621, 7.326, 6.076], [3.862, 5.605, 9.507], [7.678, 4.38, 11.41], [5.235, 9.63, 9.965], [6.73, 9.363, 10.544], [2.228, 7.192, 5.866], [6.511, -0.255, 15.313], [4.264, 2.882, 6.027], [7.805, 0.562, 6.081], [8.265, 0.832, 7.626], [-0.075, 9.867, 11.035], [4.98, 2.538, 9.261], [6.476, 4.805, 9.221], [6.435, 10.212, 6.077], [4.238, 3.925, 7.284], [1.618, 6.37, 11.562], [4.31, 6.599, 7.164], [1.101, 6.59, 10.02], [3.308, 7.849, 6.874], [1.704, 3.333, 11.128], [1.127, 7.835, 8.956], [9.813, 0.538, 10.032], [7.058, 3.302, 5.764], [7.996, 8.458, 10.125], [3.138, 6.914, 11.716], [5.545, 3.432, 5.147], [0.199, 7.421, 7.661], [9.678, 3.98, 13.964], [9.69, 6.109, 18.744], [1.582, 6.79, 17.923], [4.098, 2.698, 20.908], [0.216, 2.701, 22.382], [6.667, 7.995, 18.53], [-0.085, 8.106, 18.083], [5.513, 4.453, 20.425], [2.984, 4.448, 20.62], [2.658, -0.803, 22.431], [8.37, 3.427, 16.352], [6.761, 0.947, 22.008], [5.01, 4.682, 18.244], [8.235, 4.448, 20.62], [6.762, 7.946, 22.009], [1.473, 2.838, 18.081], [4.144, -0.814, 18.887], [5.228, 7.796, 17.381], [7.907, 6.196, 22.432], [5.467, 2.701, 22.38], [5.511, 0.951, 20.423], [1.073, 4.837, 18.373], [1.513, 7.945, 22.01], [6.856, 4.056, 13.972], [9.446, 2.269, 18.764], [1.512, 4.447, 22.011], [4.099, 6.198, 20.91], [6.892, 5.941, 18.654], [5.064, -0.123, 16.209], [1.512, 0.947, 22.008], [0.216, -0.799, 22.382], [3.061, 4.614, 17.312], [9.35, 2.698, 20.908], [9.348, 6.199, 20.909], [0.216, 6.202, 22.384], [0.262, 0.952, 20.425], [0.84, 2.436, 12.115], [9.533, -0.648, 18.786], [8.199, 5.356, 17.168], [3.309, 8.02, 18.101], [2.985, 7.947, 20.62], [6.455, 1.113, 14.47], [10.267, 2.939, 15.813], [7.908, -0.804, 22.431], [4.379, 2.742, 18.746], [6.342, 2.923, 15.445], [8.251, 6.188, 15.314], [2.657, 6.195, 22.433], [2.984, 0.95, 20.619], [10.386, 0.905, 16.695], [8.234, 7.948, 20.62], [0.162, -0.383, 14.735], [2.658, 2.697, 22.434], [8.304, 7.766, 17.225], [9.348, -0.801, 20.907], [2.939, 0.962, 17.238], [5.071, 0.856, 18.175], [6.801, -0.429, 18.574], [4.097, -0.802, 20.908], [5.466, -0.798, 22.381], [0.263, 4.452, 20.426], [8.234, 0.949, 20.618], [5.466, 6.201, 22.384], [8.289, 0.817, 17.863], [0.263, 7.951, 20.424], [1.556, 9.404, 18.421], [0.026, 4.864, 16.693], [6.763, 4.447, 22.01], [5.513, 7.951, 20.426], [4.016, 6.265, 18.933], [6.614, 1.868, 17.4], [7.908, 2.697, 22.433], [0.942, 0.858, 18.41], [10.014, 1.467, 14.351], [2.87, 2.055, 13.821], [8.229, 5.107, 13.838], [8.104, 8.021, 15.395], [0.409, 10.116, 12.51], [9.168, 8.714, 11.29], [2.985, 8.421, 16.185], [9.823, 2.509, 12.978], [9.519, 7.627, 12.752], [4.332, 2.704, 15.65], [6.612, 8.735, 14.766], [6.197, 4.627, 16.701], [0.248, 8.522, 16.163], [7.986, -0.188, 16.103], [1.724, 3.035, 15.384], [3.271, -0.355, 15.989], [1.601, 6.693, 15.586], [0.694, 7.053, 12.686], [2.891, 2.875, 16.763]]}, "run_times": ["melt and quench of 2 cells with the learned potential PET-MAD, 64 runs (163 atoms): 1,989 to 5,285 s each on 4 vCPUs (AMD EPYC, Intel Xeon).", "r²SCAN relaxation, 127 runs (163 atoms): 100 to 832 s each on 16 vCPUs (AMD EPYC, Intel Xeon).", "HSE06 single point, 4 runs (163 atoms): 403 to 799 s each on 16 vCPUs (AMD EPYC, Intel Xeon)."]}